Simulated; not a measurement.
{"formula": "HfZrCo2Sb2", "space_group": "Pm", "property": "relaxed structure and formation energy", "method": {"name": "r²SCAN", "program": "dft", "known_error": "On compounds other than oxides and halides in our tests, it missed measured formation enthalpies by 0.06 eV per atom and volumes by 1.6% on average. Its competing phases and elements may have used any of our builds. Put on one zero, their energies agreed within 0.13 meV per atom in nine of ten, but about one magnetic run in fifty ended in another state."}, "notes": ["A learned potential took the relaxation's first steps, and DFT finished it. No distortion of lower symmetry was looked for, except any that an order of spins or orbitals brings, so the crystal may be unstable against one.", "The values with spin–orbit coupling rest on a further run, with no atom moved. All the others leave it out.", "The hull is built from a list of measured and predicted phases of these elements, in the same method. Most of those were relaxed by a learned potential and then loosely by DFT, which in a few left the potential's cell as it was.", "In our tests the cohesive energies of 22 transition metals missed by 0.4 eV per atom on average, and a compound carries its elements' errors in proportion.", "A label such as Hf1 counts that element's sites, in the structure's order.", "Our list of phases has no other structure of this formula, so none was compared.", "r²SCAN puts the magnetic metals Cr, Fe and Co too low in energy beside many of their compounds, so one that has been made can seem unstable, most of all where that element is among its competing phases. In our tests, the formation energies of CoSb, Co₂P, Zr₂Co, HfCo₂, FeGe, FeSi and Cr₃Si lay about 0.1 to 0.2 eV per atom above measured ones, but those of Pt's alloys with Cr or Fe (CrPt₃, FePt, FePt₃ and Fe₃Pt) lay about as far below.", "The gap in r²SCAN is typically 20 to 30% too narrow, by our tests."], "structure": {"cell": {"a": 8.552, "b": 4.275, "c": 12.828, "beta": 109.47}, "sites": [["Hf", "1a", 0, 0, 0], ["Hf", "1a", 0.25, 0, 0.4999], ["Hf", "1a", 0.5, 0, 0.9996], ["Hf", "1b", 0.125, 0.5, 0.7499], ["Zr", "1a", 0.7501, 0, 0.5], ["Zr", "1b", 0.3749, 0.5, 0.2497], ["Zr", "1b", 0.6252, 0.5, 0.75], ["Zr", "1b", 0.8751, 0.5, 0.2501], ["Co", "1a", 0.1876, 0, 0.8749], ["Co", "1a", 0.4367, 0, 0.3751], ["Co", "1a", 0.6878, 0, 0.8756], ["Co", "1a", 0.9387, 0, 0.3754], ["Co", "1b", 0.0622, 0.5, 0.124], ["Co", "1b", 0.3116, 0.5, 0.6249], ["Co", "1b", 0.5618, 0.5, 0.1238], ["Co", "1b", 0.8138, 0.5, 0.6256], ["Sb", "1a", 0.1249, 0, 0.2497], ["Sb", "1a", 0.3737, 0, 0.7499], ["Sb", "1a", 0.6246, 0, 0.2491], ["Sb", "1a", 0.8769, 0, 0.7509], ["Sb", "1b", 0.0017, 0.5, 0.5007], ["Sb", "1b", 0.2496, 0.5, 0.999], ["Sb", "1b", 0.4987, 0.5, 0.5001], ["Sb", "1b", 0.75, 0.5, 0.9999]], "relaxed_in": "r²SCAN", "before_relaxation": {"source": "a calculated one from the Open Quantum Materials Database", "space_group": "Pm", "cell": {"a": 8.6, "b": 4.299, "c": 12.899, "beta": 109.47}, "sites": [["Hf", "1a", 0, 0, 0], ["Hf", "1a", 0.2499, 0, 0.5], ["Hf", "1a", 0.5, 0, 0.9998], ["Hf", "1b", 0.125, 0.5, 0.75], ["Zr", "1a", 0.7502, 0, 0.5001], ["Zr", "1b", 0.3749, 0.5, 0.2498], ["Zr", "1b", 0.6252, 0.5, 0.7501], ["Zr", "1b", 0.8752, 0.5, 0.25], ["Co", "1a", 0.1877, 0, 0.875], ["Co", "1a", 0.4365, 0, 0.3755], ["Co", "1a", 0.688, 0, 0.8761], ["Co", "1a", 0.9392, 0, 0.3756], ["Co", "1b", 0.062, 0.5, 0.1237], ["Co", "1b", 0.3111, 0.5, 0.6247], ["Co", "1b", 0.5618, 0.5, 0.1236], ["Co", "1b", 0.8143, 0.5, 0.6258], ["Sb", "1a", 0.1249, 0, 0.2497], ["Sb", "1a", 0.3739, 0, 0.75], ["Sb", "1a", 0.6247, 0, 0.2493], ["Sb", "1a", 0.8767, 0, 0.7508], ["Sb", "1b", 0.0015, 0.5, 0.5006], ["Sb", "1b", 0.2496, 0.5, 0.9991], ["Sb", "1b", 0.4989, 0.5, 0.5002], ["Sb", "1b", 0.75, 0.5, 0.9999]]}}, "values": {"formation_energy_eV_per_atom": -0.729, "energy_above_hull_meV_per_atom": 0, "cohesive_energy_eV_per_atom": 5.16, "band_gap_eV": 1.24, "gap_is_direct": false, "least_direct_gap_eV": 1.28, "density_g_per_cm3": 9.48, "volume_Å3_per_atom": 18.43, "magnetic_order": "none", "formation_energy_with_spin_orbit_eV_per_atom": -0.727, "band_gap_with_spin_orbit_eV": 1.24, "least_direct_gap_with_spin_orbit_eV": 1.28, "dimensions_of_bonding": 3, "is_polar": true, "nearest_neighbours_Å": {"Co–Sb": 2.6, "Hf–Co": 2.61, "Zr–Co": 2.62}, "neighbours": {"Hf1, Hf2, Hf3 and Hf4": "4 Co at 2.61 to 2.62 Å and 6 Sb at 3.01 to 3.03 Å", "Zr1, Zr2, Zr3 and Zr4": "4 Co at 2.62 to 2.63 Å and 6 Sb at 3.02 to 3.04 Å", "Co1": "4 Sb (1 at 2.60 and 3 at 2.61 Å) and 4 Hf at 2.62 Å", "Co2, Co4 and Co8": "1 Hf at 2.61 Å, 4 Sb at 2.62 to 2.64 Å and 3 Zr at 2.62 Å", "Co3, Co5 and Co7": "2 Hf at 2.61 Å, 4 Sb at 2.61 to 2.63 Å and 2 Zr at 2.62 to 2.63 Å", "Co6": "4 Sb (1 at 2.60, 1 at 2.61 and 2 at 2.62 Å), 3 Hf (1 at 2.61 and 2 at 2.62 Å) and 1 Zr at 2.63 Å", "Sb1 and Sb7": "4 Co at 2.61 to 2.64 Å, 2 Hf at 3.02 to 3.03 Å and 4 Zr at 3.02 to 3.03 Å", "Sb2 and Sb8": "4 Co at 2.61 to 2.63 Å, 4 Hf at 3.02 Å and 2 Zr at 3.02 to 3.03 Å", "Sb3": "4 Co (2 at 2.62 and 2 at 2.63 Å), 1 Hf at 3.02 Å and 5 Zr (4 at 3.02 and 1 at 3.04 Å)", "Sb4 and Sb5": "4 Co at 2.60 to 2.63 Å, 3 Hf at 3.01 to 3.02 Å and 3 Zr at 3.03 Å", "Sb6": "4 Co (2 at 2.61 and 2 at 2.62 Å), 5 Hf (1 at 3.01 and 4 at 3.02 Å) and 1 Zr at 3.03 Å"}, "lowest_mixture_of_other_formulas": [{"formula": "HfCoSb", "space_group": "F-43m", "share_of_atoms": 0.5, "formation_energy_eV_per_atom": -0.693, "structure_is_from": "OQMD"}, {"formula": "ZrCoSb", "space_group": "F-43m", "share_of_atoms": 0.5, "formation_energy_eV_per_atom": -0.765, "structure_is_from": "OQMD"}], "energy_above_that_mixture_meV_per_atom": 0}, "notes_on_the_results": {"notes": ["The formation energy is relative to hcp Hf, ω-Zr (lower in r²SCAN than its usual form), ferromagnetic fcc Co (lower in r²SCAN than its usual form) and rhombohedral Sb.", "No moments survive from a start with parallel spins.", "The band gap is indirect, from the zone-boundary point k = (0, 0, 0.5) to Γ. At their nearest, the two edges' k-points lie 0.26 Å⁻¹ apart. The least direct gap lies at the zone-boundary point k = (0, 0, 0.5). Here k is in the reciprocal axes of the conventional cell."]}, "run_times": {"relaxation_and_ground_state": ["The learned potential PET-OMat, first guess at the structure, which DFT may not use (24 atoms): 13 s on 4 vCPUs (AMD EPYC).", "r²SCAN single point, 2 runs (24 atoms): 26 s (24 k-points, spin-polarised) and 32 s (100 k-points) on 16 vCPUs (AMD EPYC).", "r²SCAN single point (24 atoms, 18 k-points): 30 s on 4 vCPUs (AMD EPYC).", "r²SCAN relaxation (24 atoms, 24 k-points, 4 steps): 21 s on 16 vCPUs (AMD EPYC).", "r²SCAN single point with band energies, 3 runs (24 atoms, 24 k-points): from 24 s (bands at 22 k-points) to 46 s (bands at 65 k-points) on 16 vCPUs (AMD EPYC), summing to 1.9 min.", "r²SCAN+SOC single point with band energies (24 atoms, 18 k-points, bands at 12 k-points): 61 s on 16 vCPUs (AMD EPYC).", "Together these used 71 vCPU-minutes."]}}